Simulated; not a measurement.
{"formula": "Ba2NiCu2", "space_group": "R-3m", "property": "magnetic ground state among collinear orders", "method": {"name": "r²SCAN+rVV10", "program": "dft", "known_error": "On metals of V to Ni other than oxides and halides in our tests, it told rightly whether a magnet has a net moment or is an antiferromagnet in 82 of 96, made strong magnets' net moments 14% too large on average, and gave moments to 13 of 22 that have no magnetic order. Its competing phases and elements may have used any of our builds. Put on one zero, their energies agreed within 0.13 meV per atom in nine of ten, but about one magnetic run in fifty ended in another state."}, "notes": ["The moments are spins alone, and a site's is that within a sphere whose radius is about 0.4 of its atom's shortest bond.", "r²SCAN+rVV10 can give a metal moments that are too large, or that the real one lacks, and can choose the wrong order."], "caution": "Some of these results are doubtful; see the notes after them.", "structure": {"cell": {"a": 4.189, "c": 27.398}, "sites": [["Ba", "6c", 0, 0, 0.4281], ["Ni", "3a", 0, 0, 0], ["Cu", "6c", 0, 0, 0.3199]], "relaxed_in": "r²SCAN+rVV10", "starting_structure": "a calculated one from the Alexandria database"}, "values": {"magnetic_order": "antiferromagnetic", "kind_of_order_is_decided_in_this_method": true, "net_moment_μB_per_formula_unit": 0.0, "site_moments_μB": {"Ni": [0.08, -0.08]}, "list_of_orders": [{"order": "the ground state's order (spins opposed in all of the Ni–Ni pairs at 9.45 Å)", "energy_meV_per_magnetic_atom": -11.2}, {"order": "parallel spins (0.2 μB on Ni)", "energy_meV_per_magnetic_atom": 0}, {"order": "no moments", "energy_meV_per_magnetic_atom": 43}]}, "ground_state": {"method": "r²SCAN+rVV10", "program": "dft", "energy_above_hull_meV_per_atom": 52}, "notes_on_the_results": {"notes": ["By their coarse meshes of k-points, the list's energies can be several meV off.", "Spins are parallel out to 8.38 Å, and opposed in all of the Ni–Ni pairs at 9.45 Å and in all at 10.33 Å. The spins form alternating (001) layers, 9.1 Å apart.", "This is the lowest state found from five collinear starts. The list's distances and energies, per Ni, are from rougher runs with fewer k-points, on the structure relaxed from parallel spins. With the full k-points, this state lies 11.0 meV per Ni below parallel spins. Most of the moment lies outside the spheres of the atoms that count as magnetic, so these energies aren't couplings between those atoms' spins. Relaxing the crystal in its magnetic order failed or led to another order, so its structure is not its own minimum."]}}